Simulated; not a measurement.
{"formula": "SrAu4Ga2Al", "space_group": "R-3m", "property": "Mössbauer parameters", "of": {"nucleus": "197Au"}, "method": {"name": "r²SCAN", "program": "dft", "known_error": "Those of linear gold(I) were 11 to 38% too small, and those of square-planar gold(III) up to 1.9 mm/s off, most of all where the measured one is near zero."}, "notes": ["Spin–orbit coupling is left out, which can move the gradients at and beside Au. In our tests it moved some heavy elements' by next to nothing, and Bi's in Bi₂Se₃ by over half.", "The line was fitted to shifts from −1.47 to +2.45 mm/s, so one outside that range may be further off."], "caution": "Some of these results are doubtful; see the notes after them.", "values": {"sites": {"Au1": {"isomer_shift_mm_per_s": null, "quadrupole_splitting_mm_per_s": 0.5, "Vzz_1e21_V_per_m2": 4.72, "asymmetry": 0, "Vzz_axis": "along c"}, "Au2": {"isomer_shift_mm_per_s": null, "quadrupole_splitting_mm_per_s": 1.23, "Vzz_1e21_V_per_m2": 11.6, "asymmetry": 0, "Vzz_axis": "along c (towards a neighbouring Al)"}}}, "structure": {"cell": {"a": 4.442, "c": 28.32}, "sites": [["Sr", "3a", 0, 0, 0], ["Au", "6c", 0, 0, 0.141], ["Au", "6c", 0, 0, 0.4075], ["Ga", "6c", 0, 0, 0.2512], ["Al", "3b", 0, 0, 0.5]], "relaxed_in": "r²SCAN", "starting_structure": "a calculated one from the Alexandria database"}, "ground_state": {"method": "r²SCAN", "program": "dft", "energy_above_hull_meV_per_atom": 86, "magnetic_order": "none"}, "notes_on_the_results": {"notes": ["The parameters are for atoms at rest. Velocities are for the γ ray of 77.3 keV. The splitting has the sign of eQVzz, for the ground level's tabulated quadrupole moment Q of +547 mb (Stone, IAEA, INDC(NDS)-0833, 2021). A site's number counts its element's sites in the structure's order.", "At Au1 the isomer shift comes out as +2.17 mm/s.", "At Au1, a coarser mesh of k-points changes the quadrupole splitting by 0.03 mm/s.", "At Au2 the isomer shift comes out as +5.34 mm/s.", "By Löwdin's projections in the DFT code, Au1's d orbitals hold 9.64 electrons, and dxy + dx²−y² − (dxz + dyz)/2 − dz² is −0.05, with z along the axis of Vzz; Au2's d orbitals hold 9.60 electrons, and dxy + dx²−y² − (dxz + dyz)/2 − dz² is −0.01, with z along the axis of Vzz. These counts move charge from anions to cations, so they compare only between sites with like neighbours, and to about 0.03 electron. A positive imbalance makes Vzz more positive, but uneven p orbitals, which aren't counted, often outweigh it.", "The isomer shift is against a source in Pt, from the density at the nucleus by a straight line that is fitted to the measured shifts of 12 sites. It misses those by nearly a fifth of their range, so the shift isn't given as a value."]}, "run_times": {"this_property": ["r²SCAN single point with electric field gradients (8 atoms, 2,700 k-points): 49 s on 4 vCPUs (Intel Xeon).", "r²SCAN single point with electric field gradients on a coarser k-mesh as a check (8 atoms, 1,372 k-points): 74 s on 4 vCPUs (Intel Xeon).", "r²SCAN single point (8 atoms, 722 k-points): 23 s on 4 vCPUs (AMD EPYC).", "Together these used 9.7 vCPU-minutes."]}}